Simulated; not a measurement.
{"formula": "HfO2", "space_group": "P4_2/nmc", "property": "point defect", "of": {"defect": "O vacancy"}, "method": {"name": "DD-RSH-CAM supercell at one k-point, with the atoms relaxed from where r²SCAN left them after a search in PBEsol, and corrected for its size, with r²SCAN's changes of energy in a larger supercell of 144 atoms", "program": "VASP 6.6.1, with our DFT code for the band gap and the permittivities, and pydefect 0.10.1 for the correction", "known_error": "Seven anion vacancies' levels were 0.2 eV from measured ones on average; those tests had no larger supercell and no relaxation in the hybrid."}, "notes": ["Charges from +2 to −4 were calculated, in a supercell of 60 atoms whose images lie 9.5 Å apart. There, at one mean-value k-point, away from Γ, VASP relaxed 16 defect structures with PBEsol, and then, with r²SCAN, the best at each charge that the defect held. A relaxation stops, often at its first step in the second functional, once it is predicted to gain under 4 meV more in the first or 8 meV in the second, and that gain is counted. One that runs out of steps may have up to 50 meV left. The size correction (after Kumagai and Oba) uses a static permittivity of 17 to 174 by axis.", "The remaining notes are on the crystal's structure and ground state.", "The gap in r²SCAN is typically 20 to 30% too narrow, by our tests."], "caution": "Some of these results are doubtful; see the notes after them.", "values": {"host_band_gap_eV": 7.4, "stable_charges": [2, 0], "further_charges_may_be_stable": true, "transition_levels": [{"charges": "+2/0", "above_valence_band_eV": 5.3, "below_conduction_band_eV": 2.1}]}, "structure": {"origin_choice": 2, "cell": {"a": 3.577, "c": 5.203}, "sites": [["Hf", "2a", 0.75, 0.25, 0.75], ["O", "4d", 0.25, 0.25, 0.0539]], "relaxed_in": "r²SCAN", "starting_structure": "a calculated one from the Materials Project"}, "ground_state": {"method": "r²SCAN", "program": "our DFT code", "energy_above_hull_meV_per_atom": 48, "magnetic_order": "none"}, "notes_on_the_results": {"notes": ["VASP then relaxed the perfect cell and seven of the defect's structures in DD-RSH-CAM, on the same lattice. The perfect cell's atoms moved by up to 0.02 Å, which gained 0.03 eV, and the defect's structures were given the same moves beforehand. The valence-band top is the perfect cell's highest level, moved by r²SCAN's step from its k-point to the true top. The gap of 7.40 eV is DD-RSH-CAM's by our DFT code on r²SCAN's structure, plus the 0.03 eV by which relaxing widened it at the cell's k-point. These values leave out spin–orbit coupling, which hardly changes the ground state's gap. DD-RSH-CAM's share of exact exchange falls from 100% at short range to 21% at long range, which is the inverse of the crystal's electronic permittivity, and is half way between at 0.3 Å. Where a band edge is made of d levels whose shell isn't full, DD-RSH-CAM's gap can be far too wide: by 1 to 3 eV in the monoxides from MnO to NiO (Liu et al., 2020, J. Phys.: Condens. Matter 32, 015502). In our tests it is 0.7 eV too wide in TiO₂, whose shell is empty, and in LiCoO₂, whose cobalt has no moment, it is 6.5 eV where HSE06 gives 4.2.", "The study in r²SCAN has these doubts. A charge more negative than −2 would be unusual for this defect, and isn't counted. Whether a charge more negative than 0 is stable isn't known, since that turns on an energy that this method can't give. The hybrid started only from its structures, so a level beside a charge of −4 isn't settled here either.", "With r²SCAN, VASP also relaxed the states that are stable or nearly so in a larger supercell, of 144 atoms whose images lie 12.6 Å apart, and corrected them likewise. That changed their energies by −0.19 eV at +2, −0.06 eV at +1, −0.06 eV at 0, −0.12 eV at −1, −0.21 eV at −2, −0.12 eV at −3 and −0.39 eV at −4. DD-RSH-CAM wasn't run in that cell, and its energies at those charges are given the same changes.", "As the Fermi level rises through the gap, the defect's charge seems to go from +2 to 0, then −4. (+2/0) lies 5.30 eV above the valence-band top and 2.10 eV below the conduction-band bottom. It takes more than one electron at once (negative U), and there the charge +1 lies 0.13 eV higher. (0/−4) isn't settled, and came out 5.81 eV above the valence-band top and 1.59 eV below the conduction-band bottom. It takes more than one electron at once (negative U), and there the charge −1 lies 0.14 eV higher, −2 lies 0.23 eV higher and −3 lies 0.16 eV higher.", "Counting from the valence-band top, the study from r²SCAN's energies, in HSE06's gap of 6.4 eV, has (+2/0) at 4.61 eV; (0/−4) at 5.13 eV. That puts (+2/0) 1.76 eV and (0/−4) 1.24 eV below HSE06's conduction-band bottom. Not all of that study's levels are settled.", "At a charge of +2, its 4 nearest Hf (at first 2.05 to 2.40 Å away) move about 0.2 Å outwards. At a charge of 0, its 4 nearest Hf (at first 2.05 to 2.40 Å away) move about 0.05 Å inwards. At a charge of −4, its 4 nearest Hf (at first 2.05 to 2.40 Å away) move about 0.3 Å inwards.", "The defect's own relaxation in DD-RSH-CAM gained 0.03 eV at +2, 0.01 eV at +1, 0.01 eV at 0, 0.03 eV at −1, 0.03 eV at −2, 0.11 eV at −3 and 0.04 eV at −4.", "The following capture's numbers are only for information, and aren't settled, since one of its two states isn't counted as stable. At a charge of 0 the defect can capture a hole from the valence-band top, which frees 5.17 eV. The atoms then move, by 5.0 amu^½ Å in mass-weighted distance, and give 1.41 eV to phonons, so the emission peaks at 3.76 eV. Of that relaxation, 0.46 eV is the correction for the cell's size, mostly for the ions' polarisation beyond it. The motion and its forces are only those within the cell. By the forces that set off that motion, the phonons' mean energy is 46 meV, and so the Huang–Rhys factor is 31. That makes the band 0.60 eV wide at half its height in the cold, and 0.71 eV at 300 K. The two states' parabolas cross 2.5 eV up, which is the classical barrier to capture without light. Any error in DD-RSH-CAM's gap passes into these energies. This capture is at the level (+1/0), 5.17 eV above the valence-band top and 2.22 eV below the conduction-band bottom. That isn't among the levels above, since the state at a charge of +1 misses being stable by 0.13 eV where it comes nearest. In that state, with one unpaired electron and 60% of the atoms' spin on two Hf, its 4 nearest Hf (at first 2.05 to 2.40 Å away) move about 0.1 Å outwards.", "At a charge of −4 the defect has more electrons than its kind usually holds. The extra electrons may be trapped on the host's atoms beside it, and no run shows whether they would be lower if trapped far away.", "The remaining notes are on the crystal's structure and ground state.", "The crystal lies 48 meV per atom above another structure of this formula, a measured one (COD 1528988) in space group P2_1/c."]}, "run_times": {"this_property": ["Our DFT code, r²SCAN DFPT permittivity and Born charges with their ground state (6 atoms, 150 k-points, further k-points of its own for the field's response): 22 s on 4 vCPUs (Intel Xeon).", "Our DFT code, RPA@r²SCAN dielectric matrix at one q-point with its ground state (6 atoms, 8 k-points, 597 empty bands, 150 eV screening cutoff): 4 s on 4 vCPUs (AMD EPYC).", "Our DFT code, DD-RSH-CAM single point (6 atoms, 72 k-points): 6 s on 16 vCPUs (AMD EPYC).", "Our DFT code, DD-RSH-CAM's screened stand-in single point with band energies (6 atoms, 72 k-points, bands at 3 k-points): 11 s on 16 vCPUs (AMD EPYC).", "Our DFT code, r²SCAN single point (6 atoms, 150 k-points): 5 s on 4 vCPUs (AMD EPYC).", "Our DFT code, HSE06 single point with band energies (6 atoms, 72 k-points, bands at 3 k-points): 16 s on 16 vCPUs (AMD EPYC).", "Our DFT code, r²SCAN single point with band energies (6 atoms, 256 k-points, bands at 4 k-points): 7 s on 4 vCPUs (AMD EPYC).", "Our DFT code, r²SCAN DFPT Γ-point phonons, permittivity and Born charges with their ground state (6 atoms, 150 k-points, further k-points of its own for the field's response): 28 s on 4 vCPUs (AMD EPYC).", "pydefect, finite-size charge corrections, 34 runs: 2 to 4 s each on 4 vCPUs, summing to 99 s.", "Its runs, timed or not, include those on the perfect crystal, and the semilocal search for the defect's structures."]}}